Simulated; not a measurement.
{"formula": "Tl2Cu2SnS4", "space_group": "Ibam", "property": "relaxed structure and ground state", "method": {"name": "r²SCAN", "program": "ABINIT 10.8.3", "in_general": "The crystal is relaxed with density functional theory in ABINIT, a plane-wave PAW code, using r²SCAN, a meta-GGA functional, with spin. DFT starts from a learned potential's guess (PET-MAD or PET-OMat) where that lies near the starting structure, and from the starting structure too where the guess goes far. A few collinear magnetic orders are tried wherever a moment survives, and the relaxation keeps the starting symmetry unless such an order lowers it. All this is at 0 K, for perfectly ordered crystals, without zero-point energy, spin–orbit coupling, a Hubbard U or long-range dispersion forces. ABINIT's PAW files are the JTH set, which was made with PBE.", "caveats": ["Spin–orbit coupling, which is left out, may narrow or close this gap. In our tests on 202 insulators with thallium, pooled over methods from PBE and r²SCAN to hybrids and G₀W₀, it took 0.15 eV off the gap in the median, and up to 1.0."]}, "values": {"volume_Å3_per_atom": 23.06, "density_g_per_cm3": 6.26, "formation_energy_eV_per_atom": -0.418, "band_gap_eV": 0.43, "least_direct_gap_eV": 0.82, "magnetic_order": "none"}, "structure": {"cell": {"a": 5.291, "b": 11.519, "c": 13.62}, "sites": [["Tl", "8j", 0.2361, 0.3787, 0], ["Cu", "8g", 0, 0.2747, 0.25], ["Sn", "4a", 0, 0, 0.25], ["S", "16k", 0.2327, 0.1308, 0.1448]], "relaxed_in": "r²SCAN", "starting_structure": "a measured one from the Crystallography Open Database", "before_relaxation": {"space_group": "Ibam", "cell": {"a": 5.379, "b": 11.268, "c": 13.413}, "sites": [["Tl", "8j", 0.2345, 0.3784, 0], ["Cu", "8g", 0, 0.2809, 0.25], ["Sn", "4a", 0, 0, 0.25], ["S", "16k", 0.2309, 0.1283, 0.1415]]}}, "measured": ["Measured at 175 K: a = 5.379 Å, b = 11.268 Å and c = 13.413 Å (McGuire et al., Chemistry of Materials, 2005; COD 4000522). The relaxed volume is 2.1% larger. In the measured cell, the relaxed fractional coordinates put every atom within 0.07 Å of its measured place."], "notes_on_the_results": {"notes": ["Relaxed Tl₂Cu₂SnS₄: space group Ibam, 18 atoms in the primitive cell, 23.06 Å³ per atom, 6.26 g/cm³", "Neighbours: Tl has 8 S at 3.29 to 3.51 Å and 1 Tl at 3.75 Å [TlS₈ cube]. Cu has 4 S (2 at 2.29 and 2 at 2.51 Å) and 2 Cu at 2.71 Å [CuS₄ tetrahedron, angles 97 to 123°]. Sn has 4 S at 2.42 Å [SnS₄ tetrahedron, angles 103 to 119°]. S has 2 Cu at 2.29 and 2.51 Å, 1 Sn at 2.42 Å and 4 Tl at 3.29 to 3.51 Å. The shortest Cu–Sn distance is 3.16 Å, Tl–Cu 3.82 Å and Tl–Sn 3.94 Å.", "Formation energy: −0.418 eV per atom, from hcp Tl (space group P6_3/mmc), fcc Cu (space group Fm-3m), grey Sn (space group Fd-3m) and orthorhombic S₈ (space group Fddd).", "Magnetism: no moments survive from a start with parallel spins.", "Band gap (r²SCAN): 0.43 eV, indirect, from a point near k = (0.35, 0, 0) to Γ. The least direct gap is 0.82 eV, at Γ. Spin–orbit coupling, which is left out, may narrow or close this gap. In our tests on 202 insulators with thallium, pooled over methods from PBE and r²SCAN to hybrids and G₀W₀, it took 0.15 eV off the gap in the median, and up to 1.0. Here k is in the reciprocal axes of the conventional cell."]}, "run_times": {"this_calculation": ["ABINIT, r²SCAN single point, 2 runs (18 atoms): 20 min (12 k-points, spin-polarised, light settings) and 21 min (96 k-points) on 16 vCPUs (AMD EPYC).", "The learned potential PET-OMat, finite-difference Hessian to precondition DFT's relaxation, 2 runs (18 atoms): 10 s each on 4 vCPUs.", "ABINIT, r²SCAN relaxation, 2 runs (18 atoms): 35 min (72 k-points, 3 steps) and 45 min (24 k-points, 4 steps) on 16 vCPUs (Intel Xeon).", "ABINIT, r²SCAN single point with band energies (18 atoms, 72 k-points, bands at 99 k-points): 31 min on 16 vCPUs (AMD EPYC).", "Together these used 41 vCPU-hours."]}}